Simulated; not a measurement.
{"material": "amorphous Ba₄₅Zn₃₂Si₂₃ oxide", "family": "optical oxide films and glasses", "design": {"base": "Ba", "second": "Si", "second_percent": 23, "third": "Zn", "third_percent": 32, "fourth": null, "fourth_percent": 0}, "nominal_atomic_percent": {"Ba": 20.18, "O": 55.16, "Si": 10.31, "Zn": 14.35}, "method": "One cell of this glass, which learned potentials quenched from the melt and DFT then relaxed. One cell's values scatter about the glass's. Springs kept the hot anions from pairing. So fast a quench leaves more disorder than a real glass has, and the composition may really crystallise or unmix. VASP then calculated the cells in r²SCAN+rVV10 at one k-point, without spin. A cell counts as relaxed if no force is over 0.15 eV/Å. A learned potential proposes how the ions follow a strain or a field, and directions in which it slides are pinned. That can leave one cell's modulus a fifth too high. The moduli are Voigt's averages, an upper bound. Neighbours are counted within 1.32 times the cation's usual distance to its three nearest anions, and their means are over the cations. The mean bond length averages each kind of bond's median. The formation energy is from the elements' crystals and molecules, whose runs had their own cutoff and k-meshes, with no correction. The electrons' responses are plain r²SCAN's. The spectrum is of independent electrons on a finer mesh, with the empty bands raised by HSE06's shift. Tauc's line is fitted where α is 30,000 to 200,000 per cm, and no gap is given where it ends well below the cells' lowest transitions. The index is at 633 nm, from ε∞ in a finite field, with that spectrum's dispersion.", "check_against_measurements": {"summary": "Against measurements on dense films and bulk glasses of oxides and oxynitrides, this method's mean error, and its root-mean-square error in a change, were: density 1% low and 5% (45 cases); Young's modulus 18% low and 21% (29 cases); index 1% high and 3% (34 cases); dielectric constant κ 3% low and 37% (76 cases); Tauc gap 13% low and 23% (31 cases, and 1 with no value). Over amorphous materials of all sorts, they were 1% high and 2% for 50 bond lengths, and 1% high and 13% for 53 coordination numbers. No formation energy or thermal conductivity was compared.", "properties": {"density": {"bar": "met", "least_change_taken_as_resolved": "12%"}, "Young's modulus": {"bar": "missed, with an error in a change of 21% (23% among films), against a bar of 11% and 64% for predicting no change", "least_change_taken_as_resolved": "26%"}, "refractive index": {"bar": "missed, with an error in a change of 4.1% among films, against a bar of 3.5% and 19% for predicting no change", "least_change_taken_as_resolved": "7%"}, "dielectric constant κ": {"bar": "missed, with an error in a change of 37% (45% among films), against a bar of 15% and 90% for predicting no change", "least_change_taken_as_resolved": "57%"}, "Tauc gap": {"bar": "missed, with an error in a change of 23%, against a bar of 9% and 39% for predicting no change", "least_change_taken_as_resolved": "26%"}, "mean bond length": {"bar": "missed, with an error in a change of 2.7% among films, against a bar of 2% and 22% for predicting no change", "least_change_taken_as_resolved": "4%"}, "mean coordination number": {"bar": "missed, with an error in a change of 13% (15% among films), against a bar of 10% and 69% for predicting no change", "least_change_taken_as_resolved": "17%"}}}, "atoms_in_the_cell": {"Ba": 20, "O": 56, "Si": 11, "Zn": 14}, "density_g_per_cm3": 4.81, "youngs_modulus_gpa": 57.345, "mean_coordination": 5.2, "mean_bond_length_angstrom": 2.352, "formation_energy_ev_per_atom": -2.706, "bulk_modulus_gpa": 56.654, "shear_modulus_gpa": 21.537, "failures": [], "structure_from_the_learned_potential": {"cubic_cell_side_angstrom": 11.919, "positions_angstrom": {"Ba": [[2.525, 5.315, 10.763], [5.942, 0.153, 10.452], [8.705, 3.751, 3.2], [11.37, 7.23, 3.964], [11.259, 11.331, 9.31], [5.46, 10.902, 6.317], [10.056, 9.607, 0.798], [5.114, 6.604, 7.962], [6.33, 7.079, 4.178], [10.101, 3.404, 10.478], [9.33, 5.933, 6.997], [2.672, 2.894, 6.571], [4.377, 9.055, 1.573], [6.341, 3.913, 0.173], [11.489, 0.344, 5.21], [7.403, 2.51, 7.204], [7.339, 11.697, 3.158], [3.351, 9.365, 9.713], [11.523, 1.722, 1.466], [2.555, 4.156, 2.671]], "O": [[1.563, 7.715, 5.66], [3.126, 3.114, 9.195], [9.792, 0.83, 7.13], [7.328, 8.358, 1.567], [3.93, 3.331, 0.691], [11.19, 11.053, 2.757], [9.66, 7.039, 1.434], [6.862, 8.564, 6.373], [2.781, 7.074, 8.821], [2.762, 0.369, 5.909], [8.195, 10.606, 5.318], [2.674, 7.775, 0.092], [10.152, 3.908, 1.045], [2.74, 0.134, 8.606], [0.053, 2.882, 6.192], [11.486, 8.378, 10.636], [1.634, 11.515, 1.692], [4.983, 4.846, 9.949], [7.714, 11.231, 0.547], [8.995, 1.166, 1.914], [7.837, 1.798, 11.451], [8.526, 8.864, 10.639], [7.684, 6.5, 11.589], [7.358, 5.722, 2.13], [11.709, 6.857, 8.368], [4.465, 6.122, 5.6], [9.661, 6.531, 9.868], [0.635, 5.858, 2.009], [3.361, 6.904, 3.02], [0.684, 11.117, 7.158], [5.98, 1.175, 5.004], [5.38, 9.485, 11.092], [7.359, 7.294, 8.98], [5.784, 2.364, 9.391], [4.97, 3.899, 7.464], [4.398, 3.283, 4.462], [10.052, 0.264, 11.566], [1.5, 10.447, 4.05], [9.007, 7.989, 4.897], [9.386, 3.704, 8.073], [1.474, 10.554, 11.155], [1.462, 4.791, 5.027], [3.109, 9.937, 7.054], [0.696, 8.989, 1.88], [11.916, 1.951, 9.177], [4.255, 9.927, 4.167], [1.575, 1.271, 11.554], [10.682, 4.856, 4.822], [7.136, 11.033, 8.368], [6.316, 2.387, 2.679], [3.747, 11.787, 0.23], [11.844, 5.725, 10.892], [4.084, 1.063, 3.065], [0.245, 2.861, 3.64], [9.226, 9.31, 7.308], [7.328, 4.733, 5.518]], "Si": [[0.072, 3.897, 4.898], [5.239, 2.04, 3.831], [2.27, 11.357, 7.195], [11.285, 6.907, 9.925], [0.753, 10.456, 2.616], [4.722, 3.517, 9.052], [2.113, 11.755, 0.117], [8.367, 9.063, 5.903], [8.656, 0.696, 0.378], [8.046, 6.887, 1.27], [8.292, 7.286, 10.288]], "Zn": [[1.94, 7.17, 1.799], [11.03, 5.564, 0.906], [8.669, 11.315, 7.21], [7.062, 9.44, 11.82], [3.974, 1.572, 1.14], [7.612, 9.186, 8.552], [5.463, 4.472, 5.575], [1.063, 8.716, 11.747], [2.728, 9.168, 5.188], [1.459, 7.286, 7.52], [2.761, 6.39, 4.841], [10.804, 2.475, 7.666], [3.196, 11.6, 4.093], [1.856, 1.664, 9.604]]}}, "structure_relaxed_by_dft": {"cubic_cell_side_angstrom": 11.888, "positions_angstrom": {"Ba": [[2.56, 5.3, 10.793], [5.892, 0.166, 10.388], [8.645, 3.728, 3.23], [11.344, 7.195, 3.964], [11.164, 11.262, 9.308], [5.465, 10.89, 6.313], [9.988, 9.584, 0.851], [5.088, 6.644, 7.947], [6.226, 7.131, 4.118], [10.05, 3.389, 10.473], [9.282, 5.922, 6.975], [2.69, 2.927, 6.567], [4.329, 9.116, 1.52], [6.34, 3.899, 0.15], [11.56, 0.349, 5.24], [7.394, 2.496, 7.195], [7.213, 11.62, 3.104], [3.294, 9.328, 9.671], [11.469, 1.689, 1.495], [2.516, 4.099, 2.659]], "O": [[1.573, 7.703, 5.624], [3.137, 3.134, 9.179], [9.794, 0.831, 7.073], [7.317, 8.346, 1.551], [3.897, 3.365, 0.639], [11.167, 11.017, 2.797], [9.638, 7.008, 1.432], [6.826, 8.536, 6.36], [2.741, 7.027, 8.805], [2.727, 0.386, 5.894], [8.141, 10.559, 5.26], [2.671, 7.786, 0.088], [10.115, 3.883, 1.074], [2.835, 0.161, 8.592], [0.075, 2.894, 6.218], [11.45, 8.342, 10.586], [1.624, 11.471, 1.69], [4.989, 4.893, 9.927], [7.648, 11.198, 0.513], [8.922, 1.128, 1.929], [7.844, 1.792, 11.392], [8.531, 8.83, 10.604], [7.658, 6.473, 11.559], [7.317, 5.709, 2.142], [11.676, 6.778, 8.332], [4.466, 6.118, 5.597], [9.646, 6.469, 9.857], [0.656, 5.837, 2.018], [3.395, 6.908, 3.016], [0.724, 11.073, 7.23], [5.925, 1.175, 4.949], [5.359, 9.436, 10.984], [7.372, 7.257, 8.934], [5.81, 2.419, 9.407], [4.981, 3.913, 7.451], [4.375, 3.317, 4.442], [10.032, 0.225, 11.58], [1.544, 10.393, 4.037], [8.957, 7.934, 4.856], [9.349, 3.694, 8.08], [1.44, 10.549, 11.115], [1.454, 4.796, 5.011], [3.146, 9.919, 7.024], [0.683, 8.953, 1.873], [11.881, 1.916, 9.203], [4.308, 9.927, 4.14], [1.622, 1.307, 11.57], [10.642, 4.829, 4.813], [7.147, 11.019, 8.341], [6.242, 2.392, 2.611], [3.746, 11.718, 0.239], [11.837, 5.689, 10.881], [3.985, 1.125, 3.038], [0.253, 2.824, 3.665], [9.207, 9.275, 7.257], [7.346, 4.661, 5.527]], "Si": [[0.071, 3.884, 4.907], [5.184, 2.06, 3.788], [2.307, 11.339, 7.205], [11.266, 6.855, 9.896], [0.756, 10.413, 2.623], [4.733, 3.553, 9.042], [2.107, 11.726, 0.121], [8.33, 9.022, 5.86], [8.616, 0.678, 0.378], [8.02, 6.862, 1.273], [8.287, 7.25, 10.257]], "Zn": [[1.962, 7.151, 1.8], [11.014, 5.536, 0.911], [8.662, 11.284, 7.131], [7.031, 9.403, 11.746], [3.927, 1.595, 1.088], [7.595, 9.164, 8.53], [5.476, 4.476, 5.565], [1.032, 8.692, 11.719], [2.768, 9.139, 5.16], [1.449, 7.237, 7.473], [2.759, 6.357, 4.821], [10.788, 2.474, 7.681], [3.206, 11.585, 4.081], [1.867, 1.677, 9.595]]}}, "run_times": ["melt and quench on the learned potential PET-MAD-S 1.6 (with VASP's single points, to correct its pressure), 6 runs (96 to 101 atoms): 4,495 to 7,873 s each on 4 vCPUs (AMD EPYC, Intel Xeon).", "r²SCAN+rVV10 relaxation in VASP, 6 runs (96 to 101 atoms): 776 to 3,517 s each on 16 vCPUs (AMD EPYC, Intel Xeon).", "r²SCAN response to a field in VASP, 4 runs (96 to 98 atoms): 948 to 2,574 s each on 16 vCPUs (AMD EPYC, Intel Xeon).", "r²SCAN+rVV10 force constants in VASP, 4 runs (96 to 98 atoms): 1,524 to 2,296 s each on 16 vCPUs (AMD EPYC).", "r²SCAN+rVV10 elastic constants in VASP, 6 runs (96 to 101 atoms): 2,108 to 4,054 s each on 16 vCPUs (AMD EPYC, Intel Xeon).", "HSE06 levels in VASP, 4 runs (96 to 98 atoms): 349 to 798 s each on 16 vCPUs (AMD EPYC, Intel Xeon).", "r²SCAN optical spectrum in VASP, 4 runs (96 to 98 atoms): 756 to 1,211 s each on 16 vCPUs (AMD EPYC, Intel Xeon)."]}